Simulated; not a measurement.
{"formula": "SrCoRhO6", "space_group": "P1", "property": "dielectric response", "method": {"name": "r²SCAN+U (U = 2.3 eV on Co) finite displacements for the vibrations and the Born charges, by forces and Berry phases, and HSE06 perturbation theory for the electronic permittivity, at 0 K, in its magnetic order", "program": "dft", "known_error": "In our tests of this method on magnetic insulators in which HSE06 gave a value, most of them with a U, the electronic permittivity was typically 5% from the measured one (12 crystals, whose mean errors reached 10%), and the static one typically 7% (15, many measured at room temperature, whose mean errors reached 21%), but no tested crystal had a moment on a 4d or 5d metal."}, "notes": ["Perturbation theory here doesn't take r²SCAN with spin, so the electronic permittivity is HSE06's, on the same structure.", "The indices and the reflectance, at normal incidence, hold well below the gap and above the vibrations, and the polarisability is by Clausius and Mossotti's relation. A single permittivity is a mean over directions, and the single index and the reflectance follow from the mean electronic permittivity. The principal indices are listed lowest first, and the birefringence is their spread.", "Tensors have x along a and y in the plane of a and b, and a Born tensor is that of the atom at its site's listed position, with a row for each direction of the field. An element's sites are numbered in the structure's order.", "The listed frequencies are harmonic, at Γ and transverse, with each degenerate set given once. Stability away from Γ wasn't calculated.", "The static permittivity is for a cell that keeps its shape, so it leaves out any part from a piezoelectric strain.", "The remaining notes are on the crystal's structure and ground state.", "The crystal's structure is within 0.1 Å of space group P312.", "r²SCAN+U can choose the wrong magnetic order, or give one to a crystal that really has none.", "With a U, an order of the d orbitals can distort a crystal far more than it really does."], "caution": "Some of these results are doubtful; see the notes after them.", "values": {"static_permittivity": 18.3, "electronic_permittivity": 9.15, "ionic_permittivity": 9.17, "refractive_index": 3.02, "principal_refractive_indices": [2.028, 3.259, 3.564], "birefringence": 1.536, "reflectance_below_the_gap": 0.253, "electronic_polarisability_Å3_per_formula_unit": 20.4, "static_permittivity_tensor": [[22.1, -2.1, -0.4], [-2.1, 22.2, 0.7], [-0.4, 0.7, 10.7]], "electronic_permittivity_tensor": [[12.4, 0.7, -0.41], [0.7, 10.8, 0.59], [-0.41, 0.59, 4.19]], "born_charges_e": [{"site": "Sr", "mean": 2.89, "tensor": [[2.35, 0.19, -0.24], [0.25, 2.19, 0.37], [-0.01, 0, 4.15]]}, {"site": "Co", "mean": 4.13, "tensor": [[5.84, -0.15, -0.87], [-0.48, 5.81, 0.8], [-0.11, 0.33, 0.74]]}, {"site": "Rh", "mean": 4.98, "tensor": [[5.34, -1.55, 0.39], [-1.32, 6.98, -0.66], [0.14, -0.17, 2.61]]}, {"site": "O1", "mean": -1.96, "tensor": [[-2.67, 0.54, 1.14], [1.71, -1.76, -0.16], [0.57, 0.29, -1.46]]}, {"site": "O2", "mean": -2.43, "tensor": [[-4.15, 2.05, -0.01], [0.95, -2.0, 0.68], [0.05, 0.53, -1.15]]}, {"site": "O3", "mean": -2.34, "tensor": [[-1.17, -0.89, -0.07], [0.23, -4.66, -0.29], [-0.5, 0.23, -1.18]]}, {"site": "O4", "mean": -1.54, "tensor": [[-2.0, -0.3, 0.82], [-1.06, -1.44, 0.37], [0.15, -0.38, -1.17]]}, {"site": "O5", "mean": -2.22, "tensor": [[-1.23, 1.08, -0.48], [-0.36, -4.04, -0.8], [-0.53, -0.44, -1.4]]}, {"site": "O6", "mean": -1.51, "tensor": [[-2.3, -0.96, -0.68], [0.08, -1.07, -0.31], [0.24, -0.39, -1.15]]}], "infrared_active_frequencies_cm-1": [121, 124, 132, 208, 228, 238, 273, 296, 306, 328, 356, 368, 482, 491, 500, 523, 527, 543, 566, 606, 618, 625, 646, 684], "permittivity_that_each_adds": [0.69, 0.7, 1.59, 0.63, 0.12, 0.03, 0.28, 0.67, 0.03, 0.09, 0.04, 0.01, 2.3, 0.06, 0.55, 0.01, 0.39, 0.3, 0.01, 0.29, 0.28, 0.07, 0.02, 0.0], "other_optical_frequencies_cm-1": [], "highest_polar_longitudinal_frequency_cm-1": 685}, "structure": {"cell": {"a": 4.968, "b": 5, "c": 5.41, "alpha": 89.95, "beta": 89.7, "gamma": 60.62}, "sites": [["Sr", "1a", 0, 0, 0], ["Co", "1a", 0.3296, 0.3277, 0.5007], ["Rh", "1a", 0.6657, 0.668, 0.5013], ["O", "1a", 0.0058, 0.6203, 0.3051], ["O", "1a", 0.0125, 0.3715, 0.6956], ["O", "1a", 0.3682, 0.0161, 0.3084], ["O", "1a", 0.3686, 0.6195, 0.6917], ["O", "1a", 0.6184, 0.0045, 0.6989], ["O", "1a", 0.6242, 0.3675, 0.3116]], "relaxed_in": "r²SCAN+U (U = 2.3 eV on Co)", "starting_structure": "a calculated one from the Alexandria database"}, "ground_state": {"method": "r²SCAN+U", "program": "dft", "energy_above_hull_meV_per_atom": 84, "magnetic_order": "antiferromagnetic"}, "notes_on_the_results": {"notes": ["Of the 9.17 that the ions add to the mean permittivity, 2.30 comes from the vibration at 482 cm⁻¹ (kinetic energy 72% O and 25% Co) and 1.59 from that at 132 cm⁻¹ (54% Sr and 37% O). The lowest vibration that adds 0.1 or more is at 121 cm⁻¹ (72% Sr, 11% O and 11% Rh), and adds 0.69. The polar vibrations' mean frequency, weighted by what each adds and taken over inverse squares, is 199 cm⁻¹.", "The lowest optical vibration's kinetic energy is 72% Sr, 11% O and 11% Rh, and the highest one's 100% O.", "Where the gap without exact exchange is narrow or closed, as it is here, HSE06's electronic permittivity can be far off.", "Whether it has a gap depends on its magnetic state, since it is a metal in at least one other that was tried.", "For comparison, the crystal was relaxed again and calculated wholly in PBEsol, with a U of 3.32 eV on Co and 3.5 eV on Rh. Its volume there is 1.2% smaller. Its gap on the k-mesh is then 0.32 eV. That gives a mean electronic permittivity of 18.74 and a static one of 26.7, with the lowest vibration at 119 cm⁻¹. That relaxation, and any run in PBEsol with phonons or Berry phases, count in this record's times, but not in its values.", "The remaining notes are on the crystal's structure and ground state.", "The crystal's relaxation began in space group P312 with 9 atoms in the primitive cell, and didn't keep that symmetry.", "The crystal has moments on Rh, which has no U, and in our tests on such compounds the gap in r²SCAN+U was typically a third of HSE06's.", "The ground state leaves out spin–orbit coupling, which is strong on Rh, and can change or remove the moments, and with them the order and any gap."]}, "run_times": {"this_property": ["r²SCAN+U finite-difference Γ-point phonons with their ground state (18 atoms, 200 k-points, spin-polarised): 2.0 h on 16 vCPUs (Intel Xeon).", "r²SCAN+U single point with Berry-phase polarisation, 55 runs (18 atoms, 200 k-points, spin-polarised): 25 s to 4.3 min each on 16 vCPUs, summing to 79 min.", "HSE06 single point (18 atoms, 45 k-points, spin-polarised): 8.1 min on 16 vCPUs (Intel Xeon).", "HSE06 DFPT permittivity and Born charges with their ground state (18 atoms, 45 k-points, further k-points of its own for the field's response, spin-polarised): 17 min on 32 vCPUs (Intel Xeon).", "PBEsol+U single point, 14 runs (18 atoms, spin-polarised): from 13 s (24 k-points, light settings) to 60 s (45 k-points) on 4 vCPUs (Intel Xeon), summing to 6.8 min.", "PBEsol+U single point (18 atoms, 192 k-points, spin-polarised): 12 s on 16 vCPUs (AMD EPYC).", "PBEsol+U search for the lowest filling of the orbitals, 2 runs (18 atoms, 12 k-points, spin-polarised, light settings): 13 to 84 s each on 4 vCPUs (Intel Xeon).", "PBEsol+U relaxation, 2 runs (18 atoms, spin-polarised): 19 s (96 k-points, 8 steps) and 42 s (200 k-points, 2 steps) on 16 vCPUs.", "PBEsol+U single point with band energies, 2 runs (18 atoms, 200 k-points, spin-polarised): 46 s (bands at 31 k-points) and 98 s (bands at 347 k-points) on 16 vCPUs (Intel Xeon).", "PBEsol+U DFPT Γ-point phonons, permittivity and Born charges with their ground state (18 atoms, 200 k-points, further k-points of its own for the field's response, spin-polarised): 17 min on 16 vCPUs (Intel Xeon).", "Together these used 71 vCPU-hours."]}}